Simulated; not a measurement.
{"formula": "Tl3Co(NO2)6", "space_group": "Fm-3", "property": "band gap under pressure", "method": {"name": "r²SCAN+U (U = 2.3 eV on Co), from cells of slightly less and more volume with the shape and atoms relaxed, at 0 K", "program": "dft", "known_error": "In our tests of r²SCAN on nine mostly stiff crystals without moments, the gap's dE/d ln V was on average 1.0 eV from the measured one and its dE/dP 7 meV per GPa, though a soft crystal's error per GPa can be many times that."}, "notes": ["The slopes leave out spin–orbit coupling, which can change them.", "The remaining notes are on the crystal's structure and ground state.", "In a compound of low-spin Fe, Co or Ni without moments, the gap in r²SCAN+U can be too wide as well as too narrow.", "With spin–orbit coupling a gap in r²SCAN+U is usually too narrow, so it needn't be nearer the real one than the gap without."], "values": {"gap_slope_with_pressure_meV_per_GPa": -207, "gap_slope_with_log_volume_eV": 5.69, "least_direct_gap_slope_with_log_volume_eV": 5.29, "hydrostatic_bulk_modulus_GPa": 27.5}, "structure": {"cell": {"a": 10.713}, "sites": [["Tl", "4a", 0, 0, 0], ["Tl", "8c", 0.25, 0.25, 0.25], ["Co", "4b", 0.5, 0.5, 0.5], ["N", "24e", 0.3184, 0, 0], ["O", "48h", 0, 0.0999, 0.2607]], "relaxed_in": "r²SCAN+U (U = 2.3 eV on Co)", "starting_structure": "a calculated one from the Materials Cloud three-dimensional crystals database, as copied in the data set Massive Atomic Diversity"}, "ground_state": {"method": "r²SCAN+U", "program": "dft", "energy_above_hull_meV_per_atom": 97, "band_gap_eV": 1.88, "band_gap_with_spin_orbit_eV": 1.65, "magnetic_order": "none"}, "notes_on_the_results": {"notes": ["With 2% less and more volume (steps of 0.02 in ln V), and the shape and atoms relaxed, the pressure changes by +0.58 and −0.52 GPa, which is a bulk modulus of 27.5 GPa.", "The r²SCAN+U gap changes by −117 meV when squeezed and by +111 meV when stretched, so dE/d ln V is 5.69 eV and dE/dP is −207.1 meV per GPa.", "The least direct gap changes by −109 meV when squeezed and by +103 meV when stretched, so its dE/d ln V is 5.29 eV and its dE/dP is −192.6 meV per GPa."]}, "run_times": {"this_property": ["r²SCAN+U relaxation in a fixed cell, 3 runs (22 atoms, 5×5×5 k-mesh): from 7 s to 11 s (both of those: 4 steps) on 16 vCPUs (Intel Xeon), summing to 28 s.", "r²SCAN+U single point with band energies, 3 runs (22 atoms, 5×5×5 k-mesh, bands at 10 k-points): 12 to 13 s each on 4 vCPUs (Intel Xeon), summing to 37 s.", "Together these used 9.9 vCPU-minutes."]}}